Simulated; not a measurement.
{"step": "CH3N(CH2)NH2* → CH2N(CH2)NH2* + H*", "face": "Ir(111)", "about": "Part of a network of reactions for the thermal atomic layer deposition of Ir on itself. The slab was cut from the crystal at rev-vdW-DF2's lattice (a = 3.859 Å), and is 11.1 Å thick, with its lowest 67% of atoms held. In rev-vdW-DF2's tests of this slab with Cl, CO and an adatom, a finer k-mesh than the energies' moved an energy of adsorption by up to 0.02 eV (1.0%), a wider cell (where the site was the same) by 0.05 eV (2.3%), and more held layers by 0.06 eV (2.9%), where the percentages are of those energies' mean size.", "method": "Plane-wave PAW DFT in our DFT code. rev-vdW-DF2 made the structures and vibrations, from starts that learned potentials proposed, and r²SCAN+rVV10, optB88-vdW and RPBE are single points on those structures. optB88-vdW is close kin to rev-vdW-DF2, so their agreement shows little, and RPBE has no dispersion, so it binds large fragments too weakly. A star marks what is adsorbed. Each fragment is alone in its cell on a clean face, where a film that grows is crowded and rough. Energies are electronic, with no zero-point energy unless they say so. The slab is Ir96, with its lowest 64 atoms held, in a cell of 1.03 nm² by 27.5 Å, with a dipole correction. Its k-mesh is 2×2 shifted for structures and 3×3 shifted for energies, which are extrapolated from a Gaussian smearing of 0.2 eV. Each energy had a search for lower electronic states. rev-vdW-DF2's also tested for a magnet, and the other methods have spin only where it found one. Wavenumbers are with the slab held still, so by the reduced mass the stretch of a bond to one of its atoms is too low, by up to about half where that atom is much the lighter. Reactants and products are each at their lowest found, and apart, from runs that aren't among those timed here. Atoms count as bonded within 1.22 times the sum of their covalent radii plus 0.1 Å, and hollows of different stacking aren't told apart.", "search": "The learned potential PET-MAD began 18 scans and 40 guesses with the bonds half made, and refined the lowest, which it also tried at 24 other places. Another learned potential climbed from 32 copies of the lowest tops. DFT tried 1 of the lowest paths, and a lower one may exist. Moves between sites and conformers are taken to be faster than the step. One calculator jumped between all these structures, which is the likely cause of any warning on its trajectory's energy.", "known_errors": ["Against 15 barriers of small molecules on Ru, Rh, Ir and NiAl, derived from measurements (three are those of functionals that match molecular beams, one of them RPBE), the mean absolute error was 0.41 eV (46% of the mean size) in rev-vdW-DF2, 0.50 (55%) in r²SCAN+rVV10, 0.35 (39%) in optB88-vdW and 0.16 (18%) in RPBE. On average rev-vdW-DF2 put the 7 from the gas 0.56 eV (77%) too low, the 5 splittings on the surface 0.29 eV (31%) too low and the 3 recombinations 0.28 eV (22%) too high. In rev-vdW-DF2, 29 differences between them of over 0.2 eV (0.87 on average) were 58% off, and 86% had the right sign. So rev-vdW-DF2 missed our pass mark (0.2 eV and 25%, with differences under 50% off and 85% right in sign). RPBE met it. Trends between faces are barely tested. No measured case had a halogen, a precursor or a large ligand, or was on Mo or a silicide.", "A random 162 steps were searched again on PET-MAD alone, about three times as hard and from another seed. In rev-vdW-DF2 its top was over 0.1 eV lower (about 14% of a typical barrier) in 24, and that much higher in 11. Only 10 of the lower ones were converged saddles that lead to the products, and those were at most 0.5 eV lower.", "As a test of the program alone, VASP made r²SCAN+rVV10 single points on the same structures for 1099 steps of smaller fragments without spin. Its barriers differed from our DFT code's by a mean 0.004 eV (0.6% of their mean size), and by at most 0.03."], "outcome": "The top is a saddle that was converged on DFT's forces, with a negative curvature along its mode. DFT relaxations from its two sides gave the structures before and after it. Those could stop at 0.05 eV/Å, so either may be a shelf and no true minimum.", "top_above_the_reactants_eV": {"rev-vdW-DF2": 0.75, "r²SCAN+rVV10": 0.74, "optB88-vdW": 0.8, "RPBE": 0.78, "range": "0.06 eV, 8% of their mean size (0.06 eV without RPBE)"}, "reaction_energy_eV": {"rev-vdW-DF2": -0.21, "r²SCAN+rVV10": -0.26, "optB88-vdW": -0.2, "RPBE": -0.16, "range": "0.10 eV, 48% of their mean size (0.06 eV without RPBE)", "signs": "agree"}, "rates": {"about": "By transition-state theory, at kT/h over the highest in free energy of the top and the two sides, with no tunnelling, diffusion or count of equivalent paths. Where two fragments meet, a constant is per site, and is to be multiplied by both coverages. The adsorbate's atoms vibrate harmonically on a rigid slab, with imaginary modes and those under 50 cm⁻¹ raised to that, which understates the entropy of what is loosely bound.", "°C": [200, 300, 400], "forward": {"rev-vdW-DF2_zero_point_change_to_the_top_eV": -0.14, "rev-vdW-DF2_prefactor_over_the_top_at_300_°C_per_s": "9.3e+12", "log10_rate_constant_per_s": {"rev-vdW-DF2": [6.5, 7.7, 8.5], "r²SCAN+rVV10": [6.5, 7.7, 8.5], "optB88-vdW": [5.9, 7.2, 8.1], "RPBE": [6.1, 7.4, 8.3], "range": [0.6, 0.5, 0.4], "range_without_RPBE": [0.6, 0.5, 0.4]}}, "backward": {"rev-vdW-DF2_zero_point_change_to_the_top_eV": -0.03, "rev-vdW-DF2_prefactor_over_the_top_at_300_°C_per_s": "9.3e+12", "log10_rate_constant_per_s": {"rev-vdW-DF2": [3.1, 4.9, 6.1], "r²SCAN+rVV10": [2.6, 4.4, 5.7], "optB88-vdW": [2.6, 4.5, 5.8], "RPBE": [3.3, 5.0, 6.2], "range": [0.7, 0.6, 0.5], "range_without_RPBE": [0.5, 0.5, 0.4]}}}, "in_rev-vdW-DF2": {"apart": {"CH3N(CH2)NH2*": "C to 1 Ir; N to 1 Ir (×2)", "CH2N(CH2)NH2*": "C to 1 Ir (×2); N to 1 Ir", "H*": "H to 1 Ir"}, "along_the_path": {"before": {"eV_against_the_top_on_the_structures_mesh": -0.46, "parting_C5–H7_Å": 1.14, "bonded": "C to 1 Ir; N to 1 Ir"}, "top": {"eV_against_the_top_on_the_structures_mesh": 0.0, "parting_C5–H7_Å": 1.47, "bonded": "C to 1 Ir (×2); H to 1 Ir; N to 1 Ir"}, "after": {"eV_against_the_top_on_the_structures_mesh": -0.83, "parting_C5–H7_Å": 3.47, "bonded": "C to 1 Ir (×2); H to 3 Ir; N to 1 Ir"}}, "at_the_top": {"bonds_to_the_slab_Å": {"C1–Ir(s)": [2.15], "C5–Ir(s)": [2.39], "H7–Ir(s)": [1.66], "N9–Ir(s)": [2.15]}, "own_bonds_Å": {"C1–N4": 1.46, "N4–C5": 1.42, "N4–N9": 1.44}, "bader_charge_e": 0.16, "bader_charges_e": {"C1": 0.19, "N4": -0.67, "C5": 0.26, "N9": -0.64}, "work_function_eV": {"clean": 5.75, "with_it": 4.42}, "d_band_centre_of_the_bonded_atoms_when_clean_eV": -2.13, "largest_move_of_a_slab_atom_Å": 0.12, "wavenumbers_cm-1": "795i 120 137 142 324 351 396 421 461 505 625 651 737 783 803 940 1014 1097 1126 1132 1144 1261 1343 1401 1420 1566 1906 2962 2972 3024 3056 3304 3378", "structure_Å": "C1 0.00 0.00 2.25; H2 0.02 -1.01 2.67; H3 -0.89 0.52 2.62; N4 1.19 0.69 2.72; C5 2.41 0.02 2.47; H6 2.47 -0.87 3.12; H7 2.32 -1.04 1.45; H8 3.30 0.64 2.62; N9 1.22 2.04 2.19; H10 2.03 2.52 2.60; H11 0.37 2.51 2.51; Ir(s) -0.13 -0.15 0.11; Ir(s) 2.68 -0.14 0.09; Ir(s) 1.28 2.25 0.05"}}, "run_times": ["a search for a fragment's poses with the learned potential PET-MAD (107 atoms): 612 s on 16 vCPUs (AMD EPYC).", "a search for a step's saddles with the learned potential PET-MAD (107 atoms): 690 s on 16 vCPUs (AMD EPYC).", "rev-vdW-DF2 search for a saddle and its ends in our DFT code, with the learned potential PET-MAD choosing the steps (107 atoms): 1,208 s on 16 vCPUs (AMD EPYC).", "rev-vdW-DF2 relaxation of a slab in our DFT code (96 atoms): 58 s on 16 vCPUs (AMD EPYC).", "rev-vdW-DF2 single point on a slab in our DFT code, with a search for lower electronic states, 3 runs (96 to 107 atoms): 30 to 521 s each on 16 vCPUs (AMD EPYC).", "r²SCAN+rVV10 single point on a slab in our DFT code, with a search for lower electronic states, 2 runs (96 to 107 atoms): 206 to 305 s each on 16 vCPUs (AMD EPYC).", "optB88-vdW single point on a slab in our DFT code, with a search for lower electronic states, 2 runs (96 to 107 atoms): 52 to 115 s each on 16 vCPUs (AMD EPYC).", "RPBE single point on a slab in our DFT code, with a search for lower electronic states, 2 runs (96 to 107 atoms): 39 to 65 s each on 16 vCPUs (AMD EPYC).", "searches for saddles and their ends with a learned potential, and not DFT (107 atoms): 8 s on one shared H100.", "rev-vdW-DF2 force constants of an adsorbate by finite differences in our DFT code, 2 runs (107 atoms): 777 to 1,072 s each on 16 vCPUs (AMD EPYC)."]}